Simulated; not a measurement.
{"formula": "Cs2MnI2Cl2", "space_group": "C2/m", "property": "relaxed structure and formation energy", "method": {"name": "r²SCAN+U+rVV10 (U = 1.7 eV on Mn)", "program": "dft", "known_error": "On oxides and halides with a U in our tests, it missed measured formation enthalpies by 0.03 eV per atom and volumes by 2% on average. Its competing phases and elements may have used any of our builds. Put on one zero, their energies agreed within 0.13 meV per atom in nine of ten, but about one magnetic run in fifty ended in another state."}, "notes": ["A learned potential took the relaxation's first steps, and DFT finished it. No distortion of lower symmetry was looked for, except any that an order of spins or orbitals brings, so the crystal may be unstable against one.", "The values with spin–orbit coupling rest on a further run, with no atom moved and the spins started along c. All the others leave it out.", "The hull is built from a list of measured and predicted phases of these elements, in the same method. Most of those were relaxed by a learned potential and then loosely by DFT, which in a few left the potential's cell as it was.", "The energies of the metals with a U, and of O₂, F₂ and Cl₂, each have a shift that is fitted to measured formation enthalpies.", "The formation energy is relative to bcc Cs, Mn's fitted energy, solid I₂ and Cl₂'s fitted energy.", "Our list of phases has no other structure of this formula, so none was compared.", "Its gap is called direct or indirect in the zone of the magnetic cell, which is twice as large as the crystal's primitive cell and folds its bands.", "In our tests on five chlorides and bromides, the gap in r²SCAN with a U was up to 1.5 eV too narrow.", "r²SCAN+U+rVV10 can choose the wrong magnetic order, or give one to a crystal that really has none."], "structure": {"cell": {"a": 15.063, "b": 4.588, "c": 8.632, "beta": 117.28}, "sites": [["Cs", "4i", 0.1664, 0, 0.6773], ["Mn", "2a", 0, 0, 0], ["I", "4i", 0.4609, 0, 0.7312], ["Cl", "4i", 0.171, 0, 0.0717]], "relaxed_in": "r²SCAN+U+rVV10 (U = 1.7 eV on Mn)", "before_relaxation": {"source": "a calculated one from the Alexandria database", "space_group": "C2/m", "cell": {"a": 15.746, "b": 4.705, "c": 8.731, "beta": 118.5}, "sites": [["Cs", "4i", 0.1667, 0, 0.6854], ["Mn", "2a", 0, 0, 0], ["I", "4i", 0.4631, 0, 0.733], ["Cl", "4i", 0.1649, 0, 0.0797]]}}, "values": {"formation_energy_eV_per_atom": -1.687, "energy_above_hull_meV_per_atom": 71, "band_gap_eV": 3.86, "gap_is_direct": false, "least_direct_gap_eV": 4.1, "density_g_per_cm3": 4.04, "volume_Å3_per_atom": 37.87, "magnetic_order": "antiferromagnetic", "kind_of_order_is_decided_in_this_method": true, "net_moment_μB_per_formula_unit": 0.0, "formation_energy_with_spin_orbit_eV_per_atom": -1.679, "band_gap_with_spin_orbit_eV": 3.8, "dimensions_of_bonding": 3, "is_polar": false, "nearest_neighbours_Å": {"Mn–Cl": 2.36, "Mn–I": 3.12, "Cs–Cl": 3.33}, "neighbours": {"Cs": "3 Cl (2 at 3.33 and 1 at 3.37 Å) and 5 I (2 at 3.90, 2 at 4.05 and 1 at 4.24 Å)", "Mn": "2 Cl at 2.36 Å (180° apart) and 4 I at 3.12 Å [MnCl₂I₄ octahedron, angles 85 to 95°]", "I": "2 Mn at 3.12 Å (95° apart) and 5 Cs (2 at 3.90, 2 at 4.05 and 1 at 4.24 Å)", "Cl": "1 Mn at 2.36 Å and 3 Cs (2 at 3.33 and 1 at 3.37 Å)"}, "lowest_mixture_of_other_formulas": [{"formula": "CsMnCl3", "space_group": "R-3m", "share_of_atoms": 0.476, "formation_energy_eV_per_atom": -1.982, "structure_is_from": "the Materials Project"}, {"formula": "CsI", "space_group": "Pm-3m", "share_of_atoms": 0.286, "formation_energy_eV_per_atom": -1.802, "structure_is_from": "the Materials Project"}, {"formula": "CsMnI3", "space_group": "P6_3/mmc", "share_of_atoms": 0.238, "formation_energy_eV_per_atom": -1.257, "structure_is_from": "the Materials Project"}], "energy_above_that_mixture_meV_per_atom": 71}, "notes_on_the_results": {"notes": ["Through its 4 I and 2 Cl, Mn shares edges with 2 Mn. That count leaves out Cs.", "Occupations of the d shells' natural orbitals, out of 1 for each spin, with U = 1.7 eV on Mn: Mn, majority 1.00 × 4, 0.98 and minority 0.12, 0.06, 0.03 × 2, 0.01."]}, "run_times": {"relaxation_and_ground_state": ["The learned potential PET-OMat, first guess at the structure, which DFT may not use (7 atoms): 11 s on 4 vCPUs (AMD EPYC).", "r²SCAN+U+rVV10 single point, 6 runs (7 atoms, spin-polarised): from 20 s (45 k-points, light settings) to 23 s (45 k-points) on 4 vCPUs (Intel Xeon), summing to 2.1 min.", "r²SCAN+U+rVV10 single point, 5 runs (14 atoms, spin-polarised, light settings): from 7 s (24 k-points) to 20 s (30 k-points) on 16 vCPUs (Intel Xeon), summing to 61 s.", "r²SCAN+U+rVV10 relaxation, 4 runs (spin-polarised): from 7 s (7 atoms, 45 k-points, 7 steps) to 33 s (14 atoms, 96 k-points, 2 steps) on 16 vCPUs, summing to 63 s.", "r²SCAN+U+rVV10 single point with band energies, 4 runs (14 atoms, spin-polarised): from 15 s (18 k-points, bands at 13 k-points) to 66 s (96 k-points, bands at 74 k-points) on 16 vCPUs (Intel Xeon), summing to 3.0 min.", "r²SCAN+U+rVV10+SOC single point with band energies (14 atoms, 18 k-points, bands at 13 k-points): 2.0 min on 16 vCPUs (Intel Xeon).", "Together these used 2.0 vCPU-hours."]}}